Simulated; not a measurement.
{"formula": "CaLaCrTaO6", "space_group": "Pc", "property": "electric field gradients and quadrupole couplings", "method": {"name": "r²SCAN+U (U = 1 eV on Cr)", "program": "dft", "known_error": "In our tests on 74 crystals, none a known magnet or with a U, 83 quadrupole couplings lay typically 10% from the measured ones, but small ones can be far off, and in four salts with nearly degenerate d orbitals Fe's Mössbauer splittings were mostly 1.6 to 3 times too large."}, "notes": ["The gradients are for atoms at rest. Vzz is the tensor's principal value of largest size. A coupling is the size of eQVzz/h, for the isotope's tabulated quadrupole moment Q (Stone, IAEA, INDC(NDS)-0833, 2021). A site's number counts its element's sites in the structure's order.", "Spin–orbit coupling is left out, which can move the gradients at and beside Ta. In our tests it moved some heavy elements' by next to nothing, and Bi's in Bi₂Se₃ by over half.", "The gradients are those of the magnetic state, whose order, uneven filling of the orbitals or slight distortion can give a site a gradient or an asymmetry that the structure's symmetry forbids. Where it makes a site's atoms differ, the largest is given. An NQR line leaves out the hyperfine field of that order, which would split it.", "The remaining notes are on the crystal's structure and ground state.", "In our tests on oxides, the gap in r²SCAN with a U missed measured ones by 0.5 eV on average, and was about as often too wide as too narrow.", "r²SCAN+U can choose the wrong magnetic order, or give one to a crystal that really has none."], "caution": "Some of these results are doubtful; see the notes after them.", "structure": {"cell": {"a": 5.443, "b": 5.569, "c": 10.038, "beta": 122.27}, "sites": [["Ca", "2a", 0, 0.2034, 0], ["La", "2a", 0.4506, 0.2894, 0.4918], ["Cr", "2a", 0.2186, 0.2522, 0.7452], ["Ta", "2a", 0.7205, 0.2472, 0.2443], ["O", "2a", 0.0519, 0.0328, 0.2951], ["O", "2a", 0.3879, 0.458, 0.1977], ["O", "2a", 0.4461, 0.0306, 0.683], ["O", "2a", 0.6153, 0.2868, 0.026], ["O", "2a", 0.8431, 0.2063, 0.468], ["O", "2a", 0.9922, 0.4697, 0.8105]], "relaxed_in": "r²SCAN+U (U = 1 eV on Cr)", "starting_structure": "a calculated one from the Materials Project"}, "values": {"sites": {"Ca": {"Vzz_1e21_V_per_m2": 1.91, "asymmetry": 0.79, "isotope": "43Ca", "quadrupole_coupling_size_MHz": 1.88, "highest_NQR_line_MHz": 0.377}, "La": {"Vzz_1e21_V_per_m2": -10.3, "asymmetry": 0.81, "Vzz_axis": "at 47° to its shortest bond (to O)", "isotope": "139La", "quadrupole_coupling_size_MHz": 51.2, "highest_NQR_line_MHz": 10.2}, "Cr": {"Vzz_1e21_V_per_m2": -3.07, "asymmetry": 0.34, "isotope": "53Cr", "quadrupole_coupling_size_MHz": 11.1, "highest_NQR_line_MHz": 5.67}, "Ta": {"Vzz_1e21_V_per_m2": -13.5, "asymmetry": 0.71, "isotope": "181Ta", "quadrupole_coupling_size_MHz": 1039, "highest_NQR_line_MHz": 211}, "O1": {"Vzz_1e21_V_per_m2": 1.84, "asymmetry": 0.15, "isotope": "17O", "quadrupole_coupling_size_MHz": 1.14, "highest_NQR_line_MHz": 0.34}, "O2": {"Vzz_1e21_V_per_m2": -1.99, "asymmetry": 0.51, "isotope": "17O", "quadrupole_coupling_size_MHz": 1.23, "highest_NQR_line_MHz": 0.353}, "O3": {"Vzz_1e21_V_per_m2": 2.25, "asymmetry": 0.45, "isotope": "17O", "quadrupole_coupling_size_MHz": 1.39, "highest_NQR_line_MHz": 0.403}, "O4": {"Vzz_1e21_V_per_m2": -1.2, "asymmetry": 0.76, "isotope": "17O", "quadrupole_coupling_size_MHz": 0.746, "highest_NQR_line_MHz": 0.205}, "O5": {"Vzz_1e21_V_per_m2": 1.0, "asymmetry": 0.62, "isotope": "17O", "quadrupole_coupling_size_MHz": 0.621, "highest_NQR_line_MHz": 0.175}, "O6": {"Vzz_1e21_V_per_m2": -2.35, "asymmetry": 0.77, "isotope": "17O", "quadrupole_coupling_size_MHz": 1.45, "highest_NQR_line_MHz": 0.399}}}, "ground_state": {"method": "r²SCAN+U", "program": "dft", "energy_above_hull_meV_per_atom": 70, "magnetic_order": "antiferromagnetic"}, "notes_on_the_results": {"notes": ["Where the asymmetry is near 1, Vzz's sign and axis say little.", "The remaining notes are on the crystal's structure and ground state.", "The lowest calculated mixture of competing phases rests on the fitted energy of Cr, with which that metal's compounds are usually off by 0.1 eV for each of its atoms, and seldom by over 0.3. Alloys and other metal-rich compounds of Cr are left out in r²SCAN+U, and one of them might lower the mixture.", "The electrons with a U may settle in several states, and this is the lowest that a search found in this cell."]}, "run_times": {"this_property": ["r²SCAN+U single point with electric field gradients (40 atoms, 80 k-points, spin-polarised): 2.3 min on 16 vCPUs (AMD EPYC)."]}}